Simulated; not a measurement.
{"material": "amorphous Ni₅₈Zr₃₅Si₇", "family": "amorphous metals", "design": {"base": "Ni", "second": "Si", "second_percent": 7, "third": "Zr", "third_percent": 35, "fourth": null, "fourth_percent": 0}, "nominal_atomic_percent": {"Ni": 58.0, "Si": 7.0, "Zr": 35.0}, "method": "One cell of this glass, which learned potentials quenched from the melt and DFT then relaxed. One cell's values scatter about the glass's. So fast a quench leaves more disorder than a real glass has, and the composition may really crystallise or unmix. VASP then calculated the cells in r²SCAN at one k-point, without spin. A cell counts as relaxed if no force is over 0.15 eV/Å. For the moduli, our DFT code relaxed the atoms of this cell further, to a tolerance of 0.01 eV/Å, in r²SCAN at one k-point, at VASP's volume and with spin treated as in VASP. No atom moved by more than 0.02 Å. Our DFT code then relaxed the atoms again under each of six strains, at ±1%. A cell gives no moduli if an atom then moves by over 0.15 Å. One k-point is coarse for a metal, so a finer mesh could move the moduli either way. The moduli are Voigt's averages, an upper bound. Neighbours are counted within the mean of their solid-angle shells, and their means are over the atoms. The mean bond length averages each kind of bond's median. The formation energy is from the elements' crystals and molecules, whose runs had their own cutoff and k-meshes, with no correction.", "check_against_measurements": {"summary": "Against measurements on amorphous metals, this method's mean error, and its root-mean-square error in a change, were: density 3% high and 9% (31 cases); Young's modulus 9% low and 17% (58 cases, and 2 with no value). Over amorphous materials of all sorts, they were 1% high and 2% for 50 bond lengths, and 1% high and 13% for 53 coordination numbers. No formation energy or thermal conductivity was compared. Magnetisations were compared almost only for alloys rich in Fe, Co and Ni. The spins start parallel, so a dilute alloy can keep a moment here and really be no ferromagnet, as Co₄₅Y₅₅ did, with 0.12 T. Moduli for which DFT relaxed the atoms under strain, as here, weren't compared with measurements. In those that were, a learned potential proposed how the atoms shift, which relaxes them less fully, and so gives stiffer values. So this record's method is probably further below measured moduli, on average, than that comparison shows.", "properties": {"density": {"bar": "missed, with an error in a change of 9%, against a bar of 5.5% and 80% for predicting no change", "least_change_taken_as_resolved": "10%"}, "Young's modulus": {"bar": "unchecked", "least_change_taken_as_resolved": "22%"}}}, "atoms_in_the_cell": {"Ni": 58, "Si": 7, "Zr": 35}, "density_g_per_cm3": 7.651, "youngs_modulus_gpa": 92.665, "mean_coordination": 11.94, "mean_bond_length_angstrom": 2.742, "formation_energy_ev_per_atom": -0.404, "bulk_modulus_gpa": 157.743, "shear_modulus_gpa": 33.045, "failures": [], "structure_from_the_learned_potential": {"cubic_cell_side_angstrom": 11.397, "positions_angstrom": {"Ni": [[11.307, 4.041, 1.424], [8.997, 2.776, 1.963], [5.198, 5.393, 4.782], [2.932, 2.516, 10.64], [9.385, 7.756, 0.887], [3.31, 3.932, 4.369], [5.006, 10.778, 1.49], [2.651, 6.197, 5.057], [7.421, 1.748, 9.092], [2.506, 10.081, 8.446], [3.796, 8.262, 4.083], [11.128, 6.37, 2.236], [9.707, 7.443, 9.748], [0.981, 2.576, 9.391], [3.393, 1.892, 5.681], [1.762, 7.382, 3.064], [11.15, 2.335, 7.44], [7.298, 8.403, 6.68], [4.946, 3.427, 2.683], [5.544, 1.506, 7.458], [5.45, 8.373, 1.88], [1.276, 5.003, 3.472], [10.663, 0.113, 1.297], [10.12, 4.734, 6.589], [2.766, 8.441, 10.161], [7.176, 10.187, 4.67], [1.81, 9.675, 4.178], [3.885, 4.875, 6.836], [8.572, 3.957, 9.477], [10.969, 6.887, 7.576], [2.66, 4.411, 8.888], [1.34, 4.332, 10.943], [6.748, 5.345, 10.623], [0.433, 0.277, 3.633], [4.638, 1.766, 0.952], [5.4, 0.447, 5.172], [10.634, 2.156, 5.083], [6.088, 6.102, 6.895], [0.953, 9.315, 6.762], [5.128, 1.848, 9.922], [9.144, 8.872, 4.428], [1.635, 11.129, 1.717], [0.413, 8.773, 9.08], [4.906, 9.355, 10.977], [2.006, 5.807, 1.263], [4.63, 6.007, 9.07], [9.072, 6.755, 5.641], [0.942, 1.521, 0.204], [7.764, 9.345, 8.982], [10.002, 0.21, 6.58], [8.327, 0.485, 1.07], [7.702, 4.774, 5.641], [8.108, 2.604, 4.379], [0.92, 9.948, 11.194], [1.426, 2.492, 4.081], [4.639, 6.992, 0.044], [4.757, 10.964, 8.718], [7.083, 6.613, 1.656]], "Si": [[11.03, 9.977, 5.045], [2.73, 6.169, 10.42], [9.059, 6.95, 3.054], [4.341, 7.242, 6.089], [5.217, 9.956, 3.608], [9.076, 0.205, 8.729], [11.18, 2.049, 2.423]], "Zr": [[6.648, 11.175, 10.61], [9.225, 5.239, 0.379], [2.398, 3.148, 1.82], [5.698, 3.046, 5.412], [6.449, 1.138, 2.802], [3.323, 0.568, 3.416], [8.663, 2.576, 6.964], [8.226, 6.219, 8.124], [3.142, 1.798, 8.16], [0.405, 0.048, 8.963], [0.156, 7.192, 5.044], [1.4, 4.074, 6.241], [2.95, 8.912, 1.497], [3.219, 0.003, 10.926], [7.747, 9.526, 2.095], [6.631, 7.544, 4.403], [9.248, 0.336, 3.837], [5.23, 8.391, 8.463], [7.031, 10.974, 7.055], [7.152, 7.828, 10.883], [10.0, 2.073, 10.733], [9.711, 9.102, 7.348], [11.12, 4.749, 8.978], [7.101, 2.828, 0.124], [4.122, 6.049, 2.644], [5.916, 3.912, 8.482], [10.142, 4.37, 3.937], [11.111, 9.171, 2.398], [7.141, 4.538, 2.95], [4.514, 4.354, 11.37], [1.215, 0.589, 6.003], [3.777, 10.023, 6.182], [9.709, 9.894, 10.805], [2.187, 7.089, 7.799], [0.404, 7.288, 11.189]]}}, "structure_relaxed_by_dft": {"cubic_cell_side_angstrom": 11.382, "positions_angstrom": {"Ni": [[11.261, 4.007, 1.388], [9.004, 2.792, 1.98], [5.198, 5.392, 4.763], [2.906, 2.556, 10.664], [9.388, 7.719, 0.877], [3.337, 3.953, 4.315], [4.886, 10.766, 1.515], [2.656, 6.218, 5.073], [7.325, 1.695, 8.999], [2.562, 10.092, 8.439], [3.799, 8.28, 4.068], [11.13, 6.364, 2.229], [9.63, 7.441, 9.738], [0.946, 2.545, 9.427], [3.42, 1.927, 5.664], [1.763, 7.362, 3.074], [11.222, 2.342, 7.4], [7.21, 8.405, 6.666], [4.938, 3.406, 2.625], [5.425, 1.508, 7.376], [5.461, 8.407, 1.854], [1.296, 5.018, 3.461], [10.683, 0.055, 1.297], [10.127, 4.753, 6.55], [2.703, 8.442, 10.16], [7.199, 10.179, 4.712], [1.815, 9.656, 4.198], [3.859, 4.828, 6.811], [8.472, 3.913, 9.467], [10.975, 6.868, 7.596], [2.614, 4.438, 8.878], [1.27, 4.401, 10.93], [6.709, 5.338, 10.621], [0.471, 0.267, 3.632], [4.681, 1.747, 0.888], [5.407, 0.435, 5.14], [10.627, 2.109, 5.048], [6.08, 6.048, 6.859], [0.939, 9.296, 6.788], [5.086, 1.865, 9.872], [9.163, 8.838, 4.422], [1.694, 11.093, 1.716], [0.402, 8.774, 9.093], [4.874, 9.363, 10.938], [2.065, 5.846, 1.252], [4.665, 6.006, 9.053], [8.992, 6.72, 5.634], [0.945, 1.512, 0.247], [7.718, 9.322, 8.989], [10.09, 0.172, 6.634], [8.372, 0.543, 1.076], [7.721, 4.693, 5.652], [8.125, 2.571, 4.359], [0.888, 9.938, 11.206], [1.44, 2.505, 4.096], [4.588, 7.004, 0.034], [4.81, 10.957, 8.75], [7.097, 6.642, 1.697]], "Si": [[11.031, 9.961, 5.059], [2.717, 6.174, 10.37], [9.076, 6.929, 3.059], [4.384, 7.242, 6.062], [5.271, 9.943, 3.617], [9.059, 0.225, 8.73], [11.177, 2.02, 2.431]], "Zr": [[6.619, 11.208, 10.716], [9.188, 5.189, 0.366], [2.377, 3.172, 1.821], [5.727, 3.05, 5.378], [6.44, 1.127, 2.78], [3.333, 0.559, 3.415], [8.712, 2.57, 6.945], [8.158, 6.217, 8.124], [3.084, 1.871, 8.162], [0.407, 0.019, 8.929], [0.139, 7.179, 5.069], [1.382, 4.114, 6.2], [2.929, 8.855, 1.448], [3.195, 0.028, 10.88], [7.806, 9.537, 2.105], [6.673, 7.542, 4.368], [9.243, 0.293, 3.828], [5.209, 8.374, 8.46], [7.006, 10.989, 7.092], [7.1, 7.825, 10.899], [9.989, 2.075, 10.734], [9.667, 9.062, 7.331], [11.042, 4.71, 8.965], [7.091, 2.805, 0.127], [4.162, 6.074, 2.633], [5.874, 3.889, 8.459], [10.167, 4.364, 3.925], [11.121, 9.146, 2.424], [7.158, 4.515, 2.952], [4.468, 4.359, 11.372], [1.26, 0.56, 5.983], [3.821, 10.018, 6.168], [9.657, 9.875, 10.803], [2.198, 7.068, 7.757], [0.351, 7.232, 11.148]]}}, "run_times": ["tight r²SCAN relaxation in our DFT code, 6 runs (100 atoms): 29 to 117 s each on 16 vCPUs (AMD EPYC, Intel Xeon).", "r²SCAN relaxations in our DFT code at a strain of each sign, 32 runs (100 atoms): 49 to 153 s each on 16 vCPUs (AMD EPYC, Intel Xeon)."]}